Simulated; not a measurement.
{"formula": "Y2S", "space_group": "P-3m1", "property": "Bader charges", "method": {"name": "r²SCAN+rVV10, with Bader's analysis of the density", "program": "our DFT code", "known_error": "In our tests on over 100 crystals, our DFT code's and VASP's mean charges of an element differed by 0.01 e in the median, and by about 0.3 e at most, in perchlorates, where our DFT code's match a calculation with all the electrons."}, "notes": ["Sites are numbered by element in the order of the structure's list, and are given only where an element's atoms differ by 0.05 e or more.", "A Bader charge is not an oxidation state: in a salt it's usually smaller, and in an alloy it also counts how the atoms share the space.", "Our own script averages the atoms' charges, and gives any maximum of the density on a bond between two like atoms of a non-metal or metalloid to those atoms.", "Electrons between the atoms, as in an electride, count as an atom's unless the density has a maximum there."], "caution": "The crystal's structure or ground state is in some doubt; see the notes after the results.", "structure": {"cell": {"a": 3.773, "c": 18.812}, "sites": [["Y", "2c", 0, 0, 0.2458], ["Y", "2d", "1/3", "2/3", 0.0865], ["Y", "2d", "1/3", "2/3", 0.4202], ["S", "1a", 0, 0, 0], ["S", "2d", "1/3", "2/3", 0.6675]], "relaxed_in": "r²SCAN+rVV10", "starting_structure": "a calculated one from the Alexandria database"}, "values": {"mean_charges_e": {"Y": 0.93, "S": -1.81}, "charges_of_unlike_sites_e": {"Y1": 0.98, "Y2": 0.91, "Y3": 0.91}, "mean_basin_volumes_Å3": {"Y": 25.0, "S": 26.7}, "electrons_outside_the_atoms_per_formula_unit": 0.06}, "ground_state": {"method": "r²SCAN+rVV10", "program": "our DFT code", "energy_above_hull_meV_per_atom": 31, "magnetic_order": "antiferromagnetic"}, "notes_on_the_results": {"notes": ["The density has maxima away from the nuclei, whose 0.06 electrons per formula unit belong to no atom.", "The remaining notes are on the crystal's structure and ground state.", "Another structure of this formula, one from OQMD in space group P4/nmm, lies 22 meV per atom below the crystal.", "DFT often gives a metal weak moments that the real one lacks, so this one's may not be real."]}, "run_times": {"this_property": ["Our DFT code, r²SCAN+rVV10 single point with Bader charges (9 atoms, 450 k-points, spin-polarised): 2.6 min on 16 vCPUs (AMD EPYC)."]}}